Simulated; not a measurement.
{"formula": "CsBr", "space_group": "Pm-3m", "property": "a first look at the phonon spectrum and its stability", "method": {"name": "harmonic phonons in a learned potential, starting from the crystal as relaxed in r²SCAN+rVV10", "program": "the learned potential PET-MAD", "settings": {"potential": "PET-MAD"}, "run_in": "PET-MAD", "by_quantity": ["standard entropy: PET-MAD, harmonic, on a structure that the potential relaxed and DFT didn't, at 298 K", "heat capacity: PET-MAD, harmonic, at constant volume, on a structure that the potential relaxed and DFT didn't, at 298 K", "highest phonon at Γ without LO–TO splitting: PET-MAD, harmonic, on a structure that the potential relaxed and DFT didn't"], "in_general": "The potential, and not DFT, relaxes the crystal. Force constants come from moving each atom in a supercell. A potential has no electric fields or spins, so the LO–TO splitting is missing. In PET-MAD, 14 of 217 non-magnetic crystals known at room temperature have imaginary modes, and nine in ten of the stable ones' entropies lie within 8% of measured ones (CRC Handbook; Robie and Hemingway, 1995). The potential gives the forces, and no DFT is run. Our own scripts relax the crystal, and find the force constants and frequencies at the calculated wavevectors. phonopy interpolates, and the scripts sum over its modes."}, "notes": ["Harmonic phonons in the learned potential PET-MAD, which learned r²SCAN, from moving each atom in a supercell at least 24 Å across. The potential itself relaxed the crystal, to 40.34 Å³ per atom, and every value here is for that structure, which DFT didn't relax. The potential has no electric fields, so a polar insulator's LO–TO splitting is missing, and the top of its spectrum may be too low.", "Dispersion: every mode's frequency in cm⁻¹ along three lines from Γ, in the reciprocal axes of the conventional cell, up to the wave that doubles the primitive cell. A point with * is interpolated."], "values": {"has_no_imaginary_phonon_by_a_learned_potential": true, "lowest_optical_phonon_at_Γ_(negative_if_imaginary)_by_a_learned_potential_in_cm⁻¹": 71, "highest_phonon_at_Γ_without_the_LO_shift_by_a_learned_potential_in_cm⁻¹": 71, "lowest_phonon_among_the_waves_that_double_the_cell_(negative_if_imaginary)_by_a_learned_potential_in_cm⁻¹": 38, "most_imaginary_phonon_(negative_or_0_if_there_is_none)_by_a_learned_potential_in_cm⁻¹": 0, "top_of_the_phonon_spectrum_by_a_learned_potential_in_cm⁻¹": 106, "mean_phonon_frequency_by_a_learned_potential_in_cm⁻¹": 62, "ratio_of_the_lowest_phonon_gap's_upper_edge_to_its_lower_(1_if_there_is_no_gap)_by_a_learned_potential": 1, "zero-point_energy_by_a_learned_potential_in_meV_per_atom": 11.6, "vibrational_entropy_at_298_K_by_a_learned_potential_in_J/(K·mol_of_atoms)": 56.4, "harmonic_heat_capacity_at_298_K_by_a_learned_potential_in_J/(K·mol_of_atoms)": 24.7}, "structure": {"cell": {"a": 4.261}, "sites": [["Cs", "1a", 0, 0, 0], ["Br", "1b", 0.5, 0.5, 0.5]], "relaxed_in": "r²SCAN+rVV10", "starting_structure": "a measured one from the Crystallography Open Database"}, "notes_on_the_results": {"notes": ["Stability: no mode is imaginary at the wavevectors that were calculated, and the interpolation finds none between them, though it can miss a weak instability to a uniform strain.", "At Γ the optical modes are at 71 (×3) cm⁻¹. The whole spectrum's top is 106 cm⁻¹.", "On the zone's boundary, where a wave doubles the cell, the lowest mode at each point is 38 cm⁻¹ at M, 41 cm⁻¹ at X and 58 cm⁻¹ at R. The softest has 100% of its kinetic energy on Cs. Cs moves furthest.", "The spectrum has no gap wider than 6 cm⁻¹.", "The mean frequency is 62 cm⁻¹. By element it is 53 for Cs and 72 for Br. At 298 K the root-mean-square displacement along one axis is 0.165 Å for Cs and 0.158 Å for Br.", "The zero-point energy is 11.6 meV per atom, and the vibrational free energy, with it, is −96 meV per atom at 298 K, −303 at 600 K and −637 at 1000 K. At 298 K the entropy is 56.4 and the heat capacity at constant volume 24.7 J/(K·mol of atoms), which is 99% of 3R. These leave out anharmonicity, thermal expansion and any part of the electrons or spins.", "Along (ζ, 0, 0), ζ = 0: 0 (×3), 71 (×3); ζ = 1/8*: 13 (×2), 25, 71 (×2), 90; ζ = 1/4: 26 (×2), 48, 67 (×2), 106; ζ = 3/8*: 36 (×2), 61 (×2), 66, 102; ζ = 1/2: 41 (×2), 60 (×2), 74, 95.", "Along (ζ, ζ, 0), ζ = 0: as above; ζ = 1/8*: 18, 22, 32, 71, 74, 97; ζ = 1/4: 32, 38, 58, 63, 79, 90; ζ = 3/8*: 38, 48, 58, 60, 83, 83; ζ = 1/2: 38, 51 (×2), 57, 85 (×2).", "Along (ζ, ζ, ζ), ζ = 0: as above; ζ = 1/8: 25 (×2), 38, 72 (×2), 101; ζ = 1/4: 44 (×2), 59, 76 (×2), 82; ζ = 3/8: 55 (×2), 56, 80 (×2), 80; ζ = 1/2: 58 (×3), 82 (×3)."]}, "run_times": {"this_calculation": ["The learned potential PET-MAD, relaxation, and finite-displacement phonons in a supercell (256 atoms, 12 displacements): 21 s on 4 vCPUs (AMD EPYC).", "phonopy, phonon spectrum and thermal properties from given force constants (2 atoms): 1 s on 4 vCPUs (AMD EPYC).", "phonopy, phonon dispersion from given force constants (2 atoms): 1 s on 4 vCPUs (AMD EPYC).", "Together these used 92 vCPU-seconds."]}}